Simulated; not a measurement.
{"fragment": "CH3CH2I", "formula": "C2H5I", "covered_by": "hfac*, 2 in the cell, or 1.3 a nm²", "abbreviations": {"hfac": "hexafluoroacetylacetonate, C5HO2F6"}, "face": "Rh(111)", "about": "Part of a network of reactions for the thermal atomic layer deposition of Rh on itself. The slab was cut from the crystal at rev-vdW-DF2's lattice (a = 3.811 Å), and is 6.6 Å thick, with its lowest 50% of atoms held. In rev-vdW-DF2's tests of this slab with Cl, CO and an adatom, a finer k-mesh than the energies' moved an energy of adsorption by up to 0.01 eV (0.6%), a wider cell (where the site was the same) by 0.04 eV (2.1%), and more held layers by 0.06 eV (3.0%), where the percentages are of those energies' mean size. The clean slab has no moment in rev-vdW-DF2, but r²SCAN+rVV10 has a magnetic state that is 3 meV an atom lower, which isn't used.", "method": "Plane-wave PAW DFT in our DFT code. rev-vdW-DF2 made the structures and vibrations, from starts that learned potentials proposed, and r²SCAN+rVV10, optB88-vdW and RPBE are single points on those structures. optB88-vdW is close kin to rev-vdW-DF2, so their agreement shows little. RPBE has no dispersion, so it binds large fragments too weakly, to the slab and to each other. A star marks what is adsorbed. Energies are electronic, with no zero-point energy unless they say so. PET-MAD ran with D3 dispersion. The slab is Rh100, with its lowest 50 atoms held, in a cell of 1.57 nm² by 25 Å, with a dipole correction. Its k-mesh is 2×2 shifted for structures and 3×3 for energies, which are extrapolated from a Gaussian smearing of 0.2 eV. Each energy had a search for lower electronic states. rev-vdW-DF2's also tested for a magnet, and the other methods have spin only where it found one. In a bond or a structure the slab's atoms are marked (s) and the layer's (l), and z is from the slab's highest atom under the layer alone. Atoms count as bonded within 1.22 times the sum of their covalent radii plus 0.1 Å, and hollows of different stacking aren't told apart. Wavenumbers are with the slab held still, so by the reduced mass the stretch of a bond to one of its atoms is too low, by up to about half where that atom is much the lighter. The layer is held still too, so the stretch of a heavy atom's bond to one of its light atoms can be several times too low. The layer's copies are spectators, and whatever the equation names is added to them. Every structure has that same count, which stay whole on the slab but are arranged anew, and its energy is taken against the layer alone, as its own search arranged it, which needn't be the lowest way. What is added can squeeze the spectators into the rest of a small cell, which can cost more than on a wide face at this coverage. Only a metal atom that is added, bare or in a complex, may bond to spectators, and not if one of its ligands is their like. Any other bond to one counts as another species, and so as another step. Whether such a layer would form, or last at a process's temperature, isn't tested here.", "the_layer_alone_in_rev-vdW-DF2": {"copies_by_their_bonds": {"C to 1 Rh (×3); O to 1 Rh; O to 2 Rh": 2}}, "known_errors": ["Against 9 binding energies of H, O and small molecules on Ru, Rh and Ir, derived from measurements, the mean absolute error was 0.33 eV (29% of the mean size) in rev-vdW-DF2, 0.49 (43%) in r²SCAN+rVV10, 0.33 (29%) in optB88-vdW and 0.29 (25%) in RPBE. In rev-vdW-DF2, all of them were too strong. RPBE's error is mostly that of NH₃ and two alkanes, which it binds too weakly or not at all. In rev-vdW-DF2, 7 differences between them of over 0.2 eV (0.61 on average) were 25% off, and 100% had the right sign. So rev-vdW-DF2 missed our pass mark (0.2 eV and 25%, with differences under 50% off and 85% right in sign). Trends between faces are barely tested. No measured case had a halogen, a precursor or a large ligand, or was on Mo or a compound.", "That check is of clean faces. Among spectators only two values were checked, water's binding among O on Ru and CO's barrier to burning among O on Rh (with 0.44 of a layer, against the measured 0.5), and the mean absolute error was 0.18 eV (20% of the mean size) in rev-vdW-DF2, 0.33 (37%) in r²SCAN+rVV10, 0.18 (21%) in optB88-vdW and 0.27 (30%) in RPBE. These are too few for a pass.", "A lower arrangement may exist. A fragment that is no step's reactant has seldom had such a start.", "Of 161 random states and tops on covered faces, a search twice as long from another seed found one lower by over 0.1 eV for 29 (18%), by 1.12 eV at most, and only a higher one for 25. It found one for 1 of the 2 that had none.", "In 14 random cases with no spin in the narrower cells, VASP's r²SCAN+rVV10 gave the saddles' heights over their two ends within 0.008 eV of this program's on average (1.0% of their mean size), and 0.04 eV at worst."], "search": "The learned potential PET-MAD relaxed 73 starts, and then 48 changes to the lowest. Another learned potential relaxed the lowest again. DFT relaxed 4 of the proposed structures.", "reaction": "CH3CH2I(g) → CH3CH2I*", "its_energy_eV": {"covered": {"rev-vdW-DF2": -1.6, "r²SCAN+rVV10": -1.82, "optB88-vdW": -1.66, "RPBE": -0.39, "range": "1.43 eV, 105% of their mean size (0.22 eV without RPBE)", "signs": "agree"}, "clean": {"rev-vdW-DF2": -1.34, "r²SCAN+rVV10": -1.57, "optB88-vdW": -1.32, "RPBE": -0.32}}, "rise_from_the_clean_face_eV": {"rev-vdW-DF2": -0.27, "r²SCAN+rVV10": -0.25, "optB88-vdW": -0.34, "RPBE": -0.07, "range": "0.27 eV, 116% of their mean size (0.09 eV without RPBE)", "signs": "agree"}, "in_rev-vdW-DF2": {"bonded": "I to 2 Rh", "bonded_on_the_clean_face": "I to 3 Rh", "bonds_to_the_slab_Å": {"I8–Rh(s)": [2.65, 2.69]}, "own_bonds_Å": {"C1–H2": 1.1, "C1–H3": 1.1, "C1–H4": 1.11, "C1–C5": 1.5, "C5–H6": 1.1, "C5–H7": 1.1, "C5–I8": 2.26}, "bader_charge_e": 0.38, "bader_charges_e": {"C1": 0.03, "H2": 0.03, "H3": 0.06, "H4": 0.01, "C5": -0.13, "H6": 0.05, "H7": 0.06, "I8": 0.28}, "work_function_eV": {"the_layer_alone": 5.93, "with_it": 5.31}, "wavenumbers_cm-1": "37 46 68 86 107 119 230 245 393 707 905 918 1026 1136 1185 1340 1395 1400 1410 2843 2940 2955 3011 3038", "to_the_nearest_spectators_Å": ["I8–F(l) 3.39", "I8–F(l) 3.39"], "structure_Å": "C1 0.00 0.00 3.20; H2 0.48 0.74 3.85; H3 0.17 -1.00 3.63; H4 0.51 0.01 2.22; C5 -1.48 0.22 3.07; H6 -2.03 0.32 4.01; H7 -1.99 -0.48 2.39; I8 -1.89 2.23 2.11; Rh(s) -3.33 2.15 -0.17; Rh(s) -0.58 2.15 -0.19; F(l) 0.78 4.24 2.65; F(l) -3.86 4.94 2.59"}, "notes": ["Some of the clean face's values are from a cell of another width."], "run_times": ["a search for a fragment's layers with the learned potential PET-MAD (184 atoms): 4,902 s on 16 vCPUs (AMD EPYC).", "anneals by molecular dynamics, and relaxations with a learned potential, and not DFT (128 atoms): 99 s on one shared H100.", "relaxations with a learned potential, and not DFT, 2 runs (128 to 136 atoms): 1 to 2 s each on one shared H100.", "rev-vdW-DF2 relaxation of a slab in our DFT code, 8 runs (128 to 136 atoms): 282 to 1,024 s each on 16 vCPUs (AMD EPYC, Intel Xeon).", "rev-vdW-DF2 single point on a slab in our DFT code, with a search for lower electronic states, 5 runs (128 to 136 atoms): 104 to 2,424 s each on 16 vCPUs (AMD EPYC, Intel Xeon).", "a search for a fragment's poses with the learned potential PET-MAD (108 atoms): 525 s on 16 vCPUs (Intel Xeon).", "a search for a fragment's poses among spectators with the learned potential PET-MAD (136 atoms): 811 s on 16 vCPUs (Intel Xeon).", "r²SCAN+rVV10 single point on a slab in our DFT code, with a search for lower electronic states, 2 runs (128 to 136 atoms): 451 to 762 s each on 16 vCPUs (AMD EPYC, Intel Xeon).", "optB88-vdW single point on a slab in our DFT code, with a search for lower electronic states, 2 runs (128 to 136 atoms): 141 to 548 s each on 16 vCPUs (AMD EPYC, Intel Xeon).", "RPBE single point on a slab in our DFT code, with a search for lower electronic states, 2 runs (128 to 136 atoms): 91 to 160 s each on 16 vCPUs (AMD EPYC, Intel Xeon).", "rev-vdW-DF2 force constants of an adsorbate by finite differences in our DFT code, 2 runs (136 atoms): 865 to 1,830 s each on 16 vCPUs (AMD EPYC, Intel Xeon)."]}